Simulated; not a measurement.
{"formula": "TaCoAu", "space_group": "Cmcm", "property": "magnetic moments under pressure", "method": {"name": "r²SCAN, from cells of slightly less and more volume with the shape and atoms relaxed, at 0 K", "program": "dft", "known_error": "In our tests of r²SCAN on three strongly magnetic metals, the net moment's fall with pressure was within 12% of the measured one in two of them, but three times too small in YFe₂, and in 29 crystals whose d ln m/d ln V was 1 or more, another meta-GGA found no magnetic order in half, and typically differed by a factor of two in the rest."}, "notes": ["The values leave out spin–orbit coupling.", "The remaining notes are on the crystal's structure and ground state.", "r²SCAN puts the magnetic metals Cr, Fe and Co too low in energy beside many of their compounds, so one that has been made can seem unstable, most of all where that element is among its competing phases.", "A non-collinear magnetic order, of which none was calculated, may be lower.", "r²SCAN can give a metal moments that are too large, or that the real one lacks, and can choose the wrong order."], "caution": "The crystal's structure or ground state is in some doubt; see the notes after the results.", "structure": {"cell": {"a": 3.038, "b": 15.619, "c": 3.856}, "sites": [["Ta", "4c", 0, 0.0963, 0.25], ["Co", "4c", 0, 0.4581, 0.25], ["Au", "4c", 0, 0.2954, 0.25]], "relaxed_in": "r²SCAN", "starting_structure": "a calculated one from the Alexandria database"}, "values": {"log_moment_slope_with_log_volume": 1.6, "hydrostatic_bulk_modulus_GPa": 193}, "ground_state": {"method": "r²SCAN", "program": "dft", "energy_above_hull_meV_per_atom": 71, "magnetic_order": "antiferromagnetic"}, "notes_on_the_results": {"notes": ["With 2% less and more volume (steps of 0.02 in ln V), and the shape and atoms relaxed, in the same magnetic order, the pressure changes by +4.08 and −3.66 GPa, which is a bulk modulus of 193 GPa. Each 1% of volume changes a by 0.39%, b by 0.31% and c by 0.30%.", "The integral of the spin density's size, which is 0.46 μB per atom, changes by −3.29% when squeezed and by +3.11% when stretched, so d ln m/d ln V is 1.60.", "The remaining notes are on the crystal's structure and ground state.", "In its magnetic order, a distortion strains the crystal by up to 1.1% and shifts atoms by up to 0.05 Å, which is averaged out in the structure that is given."]}, "run_times": {"this_property": ["r²SCAN relaxation in a fixed cell, 7 runs (12 atoms, 576 k-points, spin-polarised): from 50 s (5 steps) to 2.2 min (4 steps) on 16 vCPUs, summing to 9.9 min."]}}